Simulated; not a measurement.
{"formula": "Ge2V2O7", "space_group": "C2/c", "property": "electronic permittivity and Born charges", "method": {"name": "HSE06 perturbation theory, with the ions held, on the structure from r²SCAN+U (U = 1 eV on V), in its magnetic order", "program": "dft", "known_error": "In our tests of HSE06 on 15 magnetic insulators, beside four in which it gave no value or didn't finish, the electronic permittivity was typically 6% from the measured one, and no crystal's mean error was much over 10%, except in two compounds of Eu, whose values were 20 and 51% too high."}, "notes": ["The indices and the reflectance, at normal incidence, hold well below the gap and above the vibrations, and the polarisability is by Clausius and Mossotti's relation. A single permittivity is a mean over directions, and the single index and the reflectance follow from the mean electronic permittivity. The principal indices are listed lowest first, and the birefringence is their spread.", "Tensors have x along a and y in the plane of a and b, and a Born tensor is that of the atom at its site's listed position, with a row for each direction of the field. An element's sites are numbered in the structure's order.", "The structure's stability wasn't tested in HSE06.", "The remaining notes are on the crystal's structure and ground state.", "In our tests on oxides, the gap in r²SCAN with a U missed measured ones by 0.5 eV on average, and was about as often too wide as too narrow.", "r²SCAN+U can choose the wrong magnetic order, or give one to a crystal that really has none."], "values": {"electronic_permittivity": 3.49, "refractive_index": 1.87, "principal_refractive_indices": [1.809, 1.887, 1.909], "birefringence": 0.1, "reflectance_below_the_gap": 0.092, "electronic_polarisability_Å3_per_formula_unit": 15.2, "electronic_permittivity_tensor": [[3.4, 0, 0.14], [0, 3.65, 0], [0.14, 0, 3.43]], "born_charges_e": [{"site": "Ge", "mean": 3.74, "tensor": [[3.65, 0.59, -0.01], [0.35, 3.66, -0.02], [0.05, 0.1, 3.92]]}, {"site": "V", "mean": 3.3, "tensor": [[3.21, -0.24, 0.43], [0.14, 3.68, 0.18], [0.44, 0.35, 3.0]]}, {"site": "O1", "mean": -1.84, "tensor": [[-2.88, 0, 0.46], [0, -1.28, 0], [0.4, 0, -1.35]]}, {"site": "O2", "mean": -2.08, "tensor": [[-1.46, 0.46, -0.62], [0.38, -2.08, -0.32], [-0.49, -0.37, -2.7]]}, {"site": "O3", "mean": -2.03, "tensor": [[-1.65, 0.74, -0.51], [0.75, -2.62, 0.84], [-0.54, 0.92, -1.81]]}, {"site": "O4", "mean": -2.01, "tensor": [[-2.3, -0.23, 0.48], [-0.23, -1.99, 0.85], [0.34, 0.8, -1.74]]}]}, "structure": {"cell": {"a": 7.238, "b": 8.256, "c": 9.985, "beta": 110.05}, "sites": [["Ge", "8f", 0.1966, -0.0024, 0.2058], ["V", "8f", 0.0529, 0.3268, 0.9795], ["O", "4e", 0, 0.0752, 0.25], ["O", "8f", 0.099, 0.4776, 0.1354], ["O", "8f", 0.1482, 0.1833, 0.6152], ["O", "8f", 0.245, 0.1518, 0.099]], "relaxed_in": "r²SCAN+U (U = 1 eV on V)", "starting_structure": "a calculated one from the Materials Project"}, "ground_state": {"method": "r²SCAN+U", "program": "dft", "energy_above_hull_meV_per_atom": 58, "magnetic_order": "antiferromagnetic"}, "run_times": {"this_property": ["HSE06 single point (22 atoms, 18 k-points, spin-polarised): 3.2 min on 16 vCPUs (AMD EPYC).", "HSE06 DFPT permittivity and Born charges with their ground state (22 atoms, 18 k-points, spin-polarised): 20 min on 32 vCPUs (AMD EPYC).", "Together these used 12 vCPU-hours."]}}